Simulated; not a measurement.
{"formula": "Li2CuAl2", "space_group": "R-3m", "property": "relaxed structure and formation energy", "method": {"name": "r²SCAN", "program": "dft", "known_error": "On alloys and other crystals with few anions or none in our tests, it missed measured formation enthalpies by 0.05 eV per atom and volumes by 1.5% on average. Its competing phases and elements may have used any of our builds. Put on one zero, their energies agreed within 0.13 meV per atom in nine of ten, but about one magnetic run in fifty ended in another state."}, "notes": ["A learned potential took the relaxation's first steps, and DFT finished it. No distortion of lower symmetry was looked for, except any that an order of spins or orbitals brings, so the crystal may be unstable against one.", "The hull is built from a list of measured and predicted phases of these elements, in the same method. Most of those were relaxed by a learned potential and then loosely by DFT, which in a few left the potential's cell as it was.", "In our tests the cohesive energies of 22 transition metals missed by 0.4 eV per atom on average, and a compound carries its elements' errors in proportion.", "The states at the Fermi level are averaged over about 0.1 eV.", "The formation energy is relative to bcc Li, fcc Cu and fcc Al.", "Our list of phases has no other structure of this formula, so none was compared."], "structure": {"cell": {"a": 4.202, "c": 13.436}, "sites": [["Li", "6c", 0, 0, 0.1917], ["Cu", "3a", 0, 0, 0], ["Al", "6c", 0, 0, 0.3905]], "relaxed_in": "r²SCAN", "before_relaxation": {"source": "a calculated one from the Alexandria database", "space_group": "R-3m", "cell": {"a": 4.23, "c": 13.492}, "sites": [["Li", "6c", 0, 0, 0.1924], ["Cu", "3a", 0, 0, 0], ["Al", "6c", 0, 0, 0.3921]]}}, "values": {"formation_energy_eV_per_atom": -0.254, "energy_above_hull_meV_per_atom": 0, "cohesive_energy_eV_per_atom": 3.1, "band_gap_eV": 0.0, "states_at_fermi_level_per_eV_per_atom": 0.16, "unenhanced_sommerfeld_coefficient_mJ_per_K2_per_mol_of_atoms": 0.38, "density_g_per_cm3": 3.19, "volume_Å3_per_atom": 13.69, "magnetic_order": "none", "dimensions_of_bonding": 3, "is_polar": false, "nearest_neighbours_Å": {"Li–Li": 2.52, "Cu–Al": 2.54}, "neighbours": {"Li": "3 Li at 2.52 Å, 1 Cu at 2.58 Å and 7 Al (1 at 2.67, 3 at 2.68 and 3 at 3.03 Å)", "Cu": "6 Al at 2.54 Å and 2 Li at 2.58 Å", "Al": "3 Cu at 2.54 Å, 7 Li (1 at 2.67, 3 at 2.68 and 3 at 3.03 Å) and 4 Al (3 at 2.87 and 1 at 2.94 Å)"}, "lowest_mixture_of_other_formulas": [{"formula": "Li3Cu2Al3", "space_group": "R3m", "share_of_atoms": 0.533, "formation_energy_eV_per_atom": -0.237, "structure_is_from": "Alexandria"}, {"formula": "Li3Cu2Al4", "space_group": "P-3m1", "share_of_atoms": 0.3, "formation_energy_eV_per_atom": -0.242, "structure_is_from": "Alexandria"}, {"formula": "Li3Al2", "space_group": "R-3m", "share_of_atoms": 0.167, "formation_energy_eV_per_atom": -0.194, "structure_is_from": "the Materials Project"}], "energy_above_that_mixture_meV_per_atom": -23}, "notes_on_the_results": {"notes": ["The relaxed crystal is itself among the listed phases, one from Alexandria.", "No moments survive from a start with parallel spins."]}, "run_times": {"relaxation_and_ground_state": ["The learned potential PET-MAD, first guess at the structure, which DFT may not use (5 atoms): 13 s on 4 vCPUs (Intel Xeon).", "r²SCAN single point, 4 runs (5 atoms): from 4 s (196 k-points, spin-polarised) to 12 s (675 k-points, light settings) on 4 vCPUs, summing to 32 s.", "r²SCAN relaxation (5 atoms, 675 k-points, 5 steps): 3 s on 16 vCPUs (AMD EPYC).", "r²SCAN relaxation (5 atoms, 1,600 k-points, 5 steps): 4 s on one H100 GPU.", "r²SCAN single point with band energies (5 atoms, 675 k-points, bands at 317 k-points): 5 s on 16 vCPUs (AMD EPYC).", "Together these used 5.1 vCPU-minutes and 4 s of an H100."]}}